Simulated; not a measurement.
{"formula": "HfZr5Zn4", "space_group": "P4/mmm", "property": "relaxed structure and formation energy", "method": {"name": "r²SCAN", "program": "dft", "known_error": "On alloys and other crystals with few anions or none in our tests, it missed measured formation enthalpies by 0.05 eV per atom and volumes by 1.5% on average. Its competing phases and elements may have used one too. Put on one zero, their energies agreed within 0.13 meV per atom in nine of ten, but about one magnetic run in fifty ended in another state."}, "notes": ["A learned potential took the relaxation's first steps, and DFT finished it. No distortion of lower symmetry was looked for, except any that an order of spins or orbitals brings, so the crystal may be unstable against one.", "The values with spin–orbit coupling rest on a further run, with no atom moved. All the others leave it out.", "The hull is built from a list of measured and predicted phases of these elements, in the same method. Most of those were relaxed by a learned potential and then loosely by DFT, which in a few left the potential's cell as it was.", "In our tests the cohesive energies of 22 transition metals missed by 0.4 eV per atom on average, and a compound carries its elements' errors in proportion.", "The states at the Fermi level are averaged over about 0.1 eV.", "A label such as Zr1 counts that element's sites, in the structure's order.", "The formation energy is relative to hcp Hf, ω-Zr (lower in r²SCAN than its usual form) and hcp Zn.", "Our list of phases has no other structure of this formula, so none was compared."], "structure": {"cell": {"a": 3.293, "c": 17.824}, "sites": [["Hf", "1a", 0, 0, 0], ["Zr", "1d", 0.5, 0.5, 0.5], ["Zr", "2h", 0.5, 0.5, 0.118], ["Zr", "2h", 0.5, 0.5, 0.3103], ["Zn", "2g", 0, 0, 0.2155], ["Zn", "2g", 0, 0, 0.4055]], "relaxed_in": "r²SCAN", "before_relaxation": {"source": "a calculated one from the Alexandria database", "space_group": "P4/mmm", "cell": {"a": 3.318, "c": 17.778}, "sites": [["Hf", "1a", 0, 0, 0], ["Zr", "1d", 0.5, 0.5, 0.5], ["Zr", "2h", 0.5, 0.5, 0.1165], ["Zr", "2h", 0.5, 0.5, 0.3095], ["Zn", "2g", 0, 0, 0.214], ["Zn", "2g", 0, 0, 0.4051]]}}, "values": {"formation_energy_eV_per_atom": -0.244, "energy_above_hull_meV_per_atom": 19, "cohesive_energy_eV_per_atom": 4.31, "band_gap_eV": 0.0, "states_at_fermi_level_per_eV_per_atom": 0.56, "unenhanced_sommerfeld_coefficient_mJ_per_K2_per_mol_of_atoms": 1.32, "density_g_per_cm3": 7.7, "volume_Å3_per_atom": 19.33, "magnetic_order": "none", "formation_energy_with_spin_orbit_eV_per_atom": -0.245, "band_gap_with_spin_orbit_eV": 0.0, "states_at_fermi_level_with_spin_orbit_per_eV_per_atom": 0.57, "dimensions_of_bonding": 3, "is_polar": false, "nearest_neighbours_Å": {"Zr–Zn": 2.87, "Hf–Zr": 3.14}, "neighbours": {"Hf": "8 Zr at 3.14 Å and 4 Hf at 3.29 Å [cuboctahedron]", "Zr1": "8 Zn at 2.87 Å and 6 Zr (4 at 3.29 and 2 at 3.38 Å)", "Zr2": "4 Zn at 2.91 Å, 4 Hf at 3.14 Å and 5 Zr (4 at 3.29 and 1 at 3.43 Å)", "Zr3": "8 Zn at 2.88 Å and 6 Zr (4 at 3.29, 1 at 3.38 and 1 at 3.43 Å)", "Zn1": "8 Zr (4 at 2.88 and 4 at 2.91 Å) and 5 Zn (4 at 3.29 and 1 at 3.39 Å)", "Zn2": "8 Zr (4 at 2.87 and 4 at 2.88 Å) and 6 Zn (4 at 3.29, 1 at 3.37 and 1 at 3.39 Å)"}, "shortest_distances_of_other_pairs_Å": {"Hf–Zn": 3.84}, "lowest_mixture_of_other_formulas": [{"formula": "ZrZn", "space_group": "Pm-3m", "share_of_atoms": 0.76, "formation_energy_eV_per_atom": -0.322, "structure_is_from": "the Materials Project"}, {"formula": "HfZr2", "space_group": "P6/mmm", "share_of_atoms": 0.18, "formation_energy_eV_per_atom": -0.03, "structure_is_from": "OQMD"}, {"formula": "Hf2Zn", "space_group": "I4/mmm", "share_of_atoms": 0.06, "formation_energy_eV_per_atom": -0.202, "structure_is_from": "the Materials Project"}], "energy_above_that_mixture_meV_per_atom": 19}, "notes_on_the_results": {"notes": ["The relaxed crystal is itself among the listed phases, one from Alexandria.", "No lower state came from starting with parallel spins."]}, "run_times": {"relaxation_and_ground_state": ["The learned potential PET-MAD, first guess at the structure, which DFT may not use (10 atoms): 14 s on 4 vCPUs (AMD EPYC).", "r²SCAN single point, 5 runs (10 atoms): from 14 s (162 k-points, light settings) to 24 s (484 k-points) on 4 vCPUs (AMD EPYC), summing to 1.7 min.", "r²SCAN relaxation (10 atoms, 196 k-points, 6 steps): 42 s on 4 vCPUs (AMD EPYC).", "r²SCAN single point with band energies (10 atoms, 288 k-points, bands at 141 k-points): 13 s on 16 vCPUs (AMD EPYC).", "r²SCAN single point with density of states (10 atoms, 98 k-points, 784-point k-mesh for the density of states): 22 s on 4 vCPUs (AMD EPYC).", "r²SCAN+SOC single point with density of states (10 atoms, 98 k-points, 784-point k-mesh for the density of states): 23 s on 16 vCPUs (AMD EPYC).", "Together these used 22 vCPU-minutes."]}}